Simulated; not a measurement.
{"formula": "CePdSbH", "space_group": "P3m1", "property": "band gap", "method": {"name": "HSE06, without phonons or spin–orbit coupling", "program": "dft", "known_error": "In our tests HSE06 closed several narrow gaps, of up to 0.3 eV, and an optical one of 0.75 eV. A zero can also be false where the real crystal has a lower symmetry."}, "notes": ["The run keeps the crystal's symmetry, so it could miss a gap that needs orbitals or charges to order.", "The remaining notes are on the crystal's structure and ground state.", "r²SCAN leaves the 4f electron of trivalent Ce at the Fermi level, which can make an insulator a metal. A partly filled 4f shell has several states in r²SCAN, and a calculation can end in one that is up to 0.1 eV per atom above the lowest.", "r²SCAN can give a metal moments that are too large, or that the real one lacks, and can choose the wrong order."], "caution": "The crystal's structure or ground state is in some doubt; see the notes after the results.", "structure": {"cell": {"a": 4.569, "c": 4.183}, "sites": [["Ce", "1a", 0, 0, 0], ["Pd", "1b", "1/3", "2/3", 0.4402], ["Sb", "1c", "2/3", "1/3", 0.5214], ["H", "1b", "1/3", "2/3", 0.0233]], "relaxed_in": "r²SCAN", "starting_structure": "a calculated one from the Alexandria database"}, "values": {"band_gap_eV": 0.0}, "ground_state": {"method": "r²SCAN", "program": "dft", "energy_above_hull_meV_per_atom": 0, "band_gap_eV": 0.0, "band_gap_with_spin_orbit_eV": 0.0, "magnetic_order": "antiferromagnetic", "kind_of_order_is_decided_in_this_method": false}, "notes_on_the_results": {"notes": ["The remaining notes are on the crystal's structure and ground state.", "The magnetic order is undecided, since the lowest states are too close to rank with confidence."]}, "run_times": {"this_property": ["HSE06 single point with band energies, 2 runs (8 atoms, 96 k-points, bands at 9 k-points, spin-polarised): 8.1 to 17 min each on 16 vCPUs (Intel Xeon).", "PBEsol+U single point, 2 runs (8 atoms, 18 k-points, spin-polarised): 9 to 19 s each on 4 vCPUs (Intel Xeon).", "PBEsol+U search for the lowest filling of the orbitals (8 atoms, 18 k-points, spin-polarised, light settings): 61 s on 4 vCPUs (Intel Xeon).", "Together these used 6.8 vCPU-hours."]}}